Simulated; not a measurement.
{"formula": "Ag3AsS4", "space_group": "Pmn2_1", "property": "core-level binding energy in X-ray photoemission", "of": {"line": "As 3d5/2"}, "method": {"name": "HSE06 without the valence electrons' spin–orbit coupling, with a core electron taken out of one atom in a supercell of 32 atoms, and the valence electrons relaxed (ΔSCF)", "program": "dft", "known_error": "In our tests without moments, this calculation in HSE06 put 15 measured lines of elements past Ti too low by 0.4 to 2.8 eV, so only differences between one element's crystals should be set against measurements."}, "notes": ["The hole leaves the supercell charged. The DFT code adds 0.31 eV for its periodic images, with the electrons' permittivity of 7.4 to 7.6 that it gives in r²SCAN.", "Counted from the valence band's top, an energy tells as much of that top as of the atom's charge, and a spectrum that is counted from the Fermi level would lie higher.", "The energies are the calculation's own, with no measured line to set their scale. In the supercell, the DFT code's search for a lower state of the electrons was off. Satellites, vibrations and surfaces are left out.", "The remaining notes are on the crystal's structure and ground state.", "r²SCAN puts Cu's and Ag's filled d levels too high, so such a compound's gap is typically 0.6 to 1.1 eV too narrow, and can close."], "structure": {"cell": {"a": 7.818, "b": 6.987, "c": 6.613}, "sites": [["Ag", "2a", 0, 0.1499, 0], ["Ag", "4b", 0.2326, 0.3091, 0.4593], ["As", "2a", 0, 0.8141, 0.4786], ["S", "2a", 0, 0.1026, 0.6098], ["S", "2a", 0, 0.8133, 0.1478], ["S", "4b", 0.2293, 0.6589, 0.5833]], "relaxed_in": "r²SCAN", "starting_structure": "a measured one from the Crystallography Open Database"}, "values": {"binding_energy_from_the_valence_band_top_eV": 42.32, "counted_from": "the valence band's top"}, "ground_state": {"method": "r²SCAN", "program": "dft", "energy_above_hull_meV_per_atom": 0, "magnetic_order": "none"}, "notes_on_the_results": {"notes": ["The same calculation in plain r²SCAN gives 43.47 eV. Part of that difference is the core's own, and alike in all of the element's crystals."]}, "run_times": {"this_property": ["HSE06 single point (16 atoms, 32 k-points): 96 s on 16 vCPUs (AMD EPYC).", "r²SCAN DFPT permittivity and Born charges with their ground state (16 atoms, 96 k-points, 1,440-point k-mesh for the field's response in a reduced basis): 12 min on 16 vCPUs (Intel Xeon).", "pydefect, image-charge correction: 2 s on 4 vCPUs (AMD EPYC).", "HSE06 ΔSCF core-level binding energy from a ground state and a spin-polarised core-hole run (32 atoms, 16 k-points): 7.4 min on 32 vCPUs (AMD EPYC).", "r²SCAN single point (16 atoms, 32 k-points): 9 s on 4 vCPUs (AMD EPYC).", "r²SCAN ΔSCF core-level binding energy from a ground state and a spin-polarised core-hole run (32 atoms, 16 k-points): 44 s on 16 vCPUs (AMD EPYC).", "Together these used 7.8 vCPU-hours."]}}